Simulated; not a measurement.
{"formula": "LaMgPH2", "space_group": "P4mm", "property": "relaxed structure and formation energy", "method": {"name": "r²SCAN", "program": "dft", "known_error": "On compounds other than oxides and halides in our tests, it missed measured formation enthalpies by 0.06 eV per atom and volumes by 1.6% on average. Its competing phases and elements may have used any of our builds. Put on one zero, their energies agreed within 0.13 meV per atom in nine of ten, but about one magnetic run in fifty ended in another state."}, "notes": ["A learned potential took the relaxation's first steps, and DFT finished it. No distortion of lower symmetry was looked for, except any that an order of spins or orbitals brings, so the crystal may be unstable against one.", "The hull is built from a list of measured and predicted phases of these elements, in the same method. Most of those were relaxed by a learned potential and then loosely by DFT, which in a few left the potential's cell as it was.", "The formation energy leaves out zero-point energy, which matters with so much hydrogen.", "Our list of phases has no other structure of this formula, so none was compared.", "The gap in r²SCAN is typically 20 to 30% too narrow, by our tests."], "structure": {"cell": {"a": 4.027, "c": 5.356}, "sites": [["La", "1a", 0, 0, 0], ["Mg", "1b", 0.5, 0.5, 0.3844], ["P", "1b", 0.5, 0.5, 0.8561], ["H", "2c", 0.5, 0, 0.3025]], "relaxed_in": "r²SCAN", "before_relaxation": {"source": "a calculated one from the Alexandria database", "space_group": "P4mm", "cell": {"a": 4.018, "c": 5.355}, "sites": [["La", "1a", 0, 0, 0], ["Mg", "1b", 0.5, 0.5, 0.3839], ["P", "1b", 0.5, 0.5, 0.8565], ["H", "2c", 0.5, 0, 0.2992]]}}, "values": {"formation_energy_eV_per_atom": -0.831, "energy_above_hull_meV_per_atom": 74, "cohesive_energy_eV_per_atom": 3.57, "band_gap_eV": 1.34, "gap_is_direct": false, "least_direct_gap_eV": 1.6, "density_g_per_cm3": 3.75, "volume_Å3_per_atom": 17.38, "magnetic_order": "none", "dimensions_of_bonding": 3, "is_polar": true, "nearest_neighbours_Å": {"Mg–H": 2.06, "Mg–P": 2.53, "La–H": 2.58}, "neighbours": {"La": "4 H at 2.58 Å and 4 P at 2.95 Å", "Mg": "4 H at 2.06 Å and 2 P at 2.53 and 2.83 Å (P–Mg–P 180°) [MgH₄P₂ octahedron, uneven bonds, angles 78 to 102°]", "P": "2 Mg at 2.53 and 2.83 Å and 4 La at 2.95 Å", "H": "2 Mg at 2.06 Å (155° apart) and 2 La at 2.58 Å"}, "shortest_distances_of_other_pairs_Å": {"La–Mg": 3.51}, "lowest_mixture_of_other_formulas": [{"formula": "La2PH3", "space_group": "P-3m1", "share_of_atoms": 0.6, "formation_energy_eV_per_atom": -1.099, "structure_is_by_analogy": true}, {"formula": "Mg3P2", "space_group": "Ia-3", "share_of_atoms": 0.25, "formation_energy_eV_per_atom": -0.824, "structure_is_from": "the Materials Project"}, {"formula": "MgH2", "space_group": "P4_2/mnm", "share_of_atoms": 0.15, "formation_energy_eV_per_atom": -0.265, "structure_is_from": "the Materials Project"}], "energy_above_that_mixture_meV_per_atom": 74}, "notes_on_the_results": {"notes": ["Through its 4 P and 4 H, La shares faces with 4 La and 4 Mg, and corners with 4 La and 4 Mg. Through its 2 P and 4 H, Mg shares faces with 4 La, and corners with 4 La and 6 Mg (Mg–H/P–Mg 155 to 180°).", "The formation energy is relative to double hcp La, hcp Mg, black P (measured enthalpies usually start from red P or else from white P, which lies higher) and H₂ molecules.", "No moments survive from a start with parallel spins.", "The band gap is indirect, from Γ to a point near k = (0.5, 0.14, 0). The least direct gap lies at Z. Here k is in the reciprocal axes of the conventional cell."]}, "run_times": {"relaxation_and_ground_state": ["The learned potential PET-MAD, first guess at the structure, which DFT may not use (5 atoms): 15 s on 4 vCPUs (AMD EPYC).", "r²SCAN single point, 2 runs (5 atoms): 9 s (96 k-points, spin-polarised) and 9 s (567 k-points) on 4 vCPUs (Intel Xeon).", "r²SCAN relaxation (5 atoms, 96 k-points, 6 steps): 9 s on 4 vCPUs (Intel Xeon).", "r²SCAN single point with band energies, 2 runs (5 atoms, 96 k-points): 6 s (bands at 73 k-points) and 7 s (bands at 22 k-points) on 4 vCPUs (Intel Xeon).", "Together these used 3.7 vCPU-minutes."]}}